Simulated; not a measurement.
{"material": "amorphous Sn₅₅In₂₆Al₁₉ oxide", "family": "amorphous oxide semiconductors", "design": {"base": "Sn", "second": "Al", "second_percent": 19, "third": "In", "third_percent": 26, "fourth": null, "fourth_percent": 0}, "nominal_atomic_percent": {"Al": 6.85, "In": 9.37, "O": 63.96, "Sn": 19.82}, "method": "One cell of this glass, which learned potentials quenched from the melt and DFT then relaxed. One cell's values scatter about the glass's. Springs kept the hot anions from pairing. So fast a quench leaves more disorder than a real glass has, and the composition may really crystallise or unmix. VASP then calculated the cells in r²SCAN+rVV10 at one k-point, without spin. A cell counts as relaxed if no force is over 0.15 eV/Å. A learned potential proposes how the ions follow a strain or a field, and directions in which it slides are pinned. That can leave one cell's modulus a fifth too high. The moduli are Voigt's averages, an upper bound. Neighbours are counted within 1.32 times the cation's usual distance to its three nearest anions, and their means are over the cations. The mean bond length averages each kind of bond's median. The formation energy is from the elements' crystals and molecules, whose runs had their own cutoff and k-meshes, with no correction. The electrons' responses are plain r²SCAN's. ε∞ is from our DFT code, by perturbation theory on a 3×3×3 mesh, with the cells as VASP had relaxed them. The ions' part of κ is VASP's, with Born charges from a finite field at one k-point. The spectrum is VASP's, of independent electrons on a 3×3×3 mesh, with the empty bands raised by HSE06's shift. Tauc's line is fitted where α is 30,000 to 200,000 per cm, and no gap is given where it ends well below the cells' lowest transitions. The index is at 633 nm, from our DFT code's ε∞, with that spectrum's dispersion.", "check_against_measurements": {"summary": "Against measurements on dense films and bulk glasses of oxides and oxynitrides, this method's mean error, and its root-mean-square error in a change, were: density 1% low and 5% (45 cases); Young's modulus 18% low and 21% (29 cases); index 1% high and 3% (34 cases); dielectric constant κ 3% low and 37% (76 cases); Tauc gap 13% low and 23% (31 cases, and 1 with no value). Over amorphous materials of all sorts, they were 1% high and 2% for 50 bond lengths, and 1% high and 13% for 53 coordination numbers. No formation energy or thermal conductivity was compared. Those cases had ε∞ from VASP's finite field at one k-point, so the index and κ with our DFT code's ε∞ haven't been compared with measurements.", "properties": {"density": {"bar": "met", "least_change_taken_as_resolved": "12%"}, "Young's modulus": {"bar": "missed, with an error in a change of 21% (23% among films), against a bar of 11% and 64% for predicting no change", "least_change_taken_as_resolved": "26%"}, "refractive index": {"bar": "missed, with an error in a change of 4.1% among films, against a bar of 3.5% and 19% for predicting no change", "least_change_taken_as_resolved": "7%"}, "dielectric constant κ": {"bar": "missed, with an error in a change of 37% (45% among films), against a bar of 15% and 90% for predicting no change", "least_change_taken_as_resolved": "57%"}, "mean bond length": {"bar": "missed, with an error in a change of 2.7% among films, against a bar of 2% and 22% for predicting no change", "least_change_taken_as_resolved": "4%"}, "mean coordination number": {"bar": "missed, with an error in a change of 13% (15% among films), against a bar of 10% and 69% for predicting no change", "least_change_taken_as_resolved": "17%"}}}, "atoms_in_the_cell": {"Al": 7, "In": 9, "O": 64, "Sn": 20}, "density_g_per_cm3": 6.397, "youngs_modulus_gpa": 138.794, "mean_coordination": 5.806, "mean_bond_length_angstrom": 2.059, "formation_energy_ev_per_atom": -2.016, "static_dielectric_constant": 16.254, "refractive_index": 2.106, "tauc_gap_ev": 2.427, "bulk_modulus_gpa": 128.157, "shear_modulus_gpa": 52.593, "electronic_dielectric_constant": 4.231, "hse06_gap_between_levels_at_gamma_ev": 2.311, "failures": [], "structure_from_the_learned_potential": {"cubic_cell_side_angstrom": 10.648, "positions_angstrom": {"Al": [[6.906, 0.329, 9.71], [5.086, 6.907, 3.973], [0.069, 0.317, 9.387], [2.026, 6.737, 4.911], [5.185, 9.277, 5.91], [7.292, 7.907, 8.464], [9.693, 10.352, 1.449]], "In": [[9.487, 7.94, 4.374], [10.339, 8.082, 9.17], [9.641, 5.566, 10.583], [8.681, 10.378, 6.645], [1.886, 7.03, 2.046], [2.195, 5.693, 9.681], [1.127, 1.945, 6.911], [6.817, 9.882, 3.203], [8.661, 2.786, 7.881]], "O": [[4.167, 2.283, 7.937], [6.677, 3.447, 7.738], [0.265, 6.005, 8.707], [2.866, 1.08, 0.608], [7.957, 1.682, 6.002], [5.496, 3.966, 0.3], [2.559, 2.835, 5.055], [5.716, 8.44, 1.5], [4.421, 2.867, 2.563], [3.538, 6.334, 0.672], [4.714, 0.3, 2.55], [5.023, 3.011, 5.524], [9.374, 0.831, 3.023], [8.56, 7.194, 9.794], [8.222, 1.562, 9.462], [5.502, 5.616, 2.751], [7.513, 0.725, 0.958], [3.584, 8.551, 6.207], [5.387, 1.197, 10.253], [5.095, 0.367, 5.615], [5.614, 6.18, 5.571], [9.324, 6.717, 6.09], [0.704, 6.757, 0.345], [3.33, 7.043, 3.73], [1.321, 2.122, 2.584], [5.578, 8.606, 4.321], [0.255, 9.972, 5.541], [5.909, 8.345, 7.28], [2.595, 0.221, 4.014], [1.476, 1.56, 9.278], [10.062, 1.052, 7.802], [10.411, 3.729, 0.467], [8.218, 6.137, 1.4], [5.986, 6.866, 9.894], [1.588, 3.937, 7.452], [7.16, 6.104, 7.84], [8.192, 4.174, 9.816], [6.658, 1.373, 3.523], [2.57, 0.469, 7.086], [0.02, 2.157, 5.051], [3.271, 7.28, 8.84], [9.295, 4.253, 6.675], [6.727, 0.292, 7.873], [0.78, 7.567, 3.738], [2.679, 3.886, 0.006], [7.484, 3.211, 1.91], [0.975, 9.548, 8.568], [8.52, 9.032, 2.065], [3.133, 5.776, 6.091], [9.589, 3.847, 3.274], [0.923, 5.262, 4.956], [1.214, 7.417, 6.415], [8.772, 8.721, 7.792], [4.09, 9.674, 9.262], [10.328, 1.237, 0.468], [8.217, 9.53, 4.811], [2.861, 8.704, 1.079], [4.483, 5.014, 8.161], [7.79, 6.631, 4.056], [7.334, 4.047, 4.618], [9.907, 9.71, 10.423], [2.16, 4.831, 2.533], [0.728, 10.044, 2.247], [6.986, 9.208, 9.814]], "Sn": [[0.952, 3.701, 3.768], [4.03, 4.618, 1.579], [6.257, 4.813, 9.249], [5.925, 1.787, 6.873], [7.612, 5.618, 5.937], [7.498, 5.051, 2.86], [1.793, 9.311, 6.767], [4.458, 6.862, 7.209], [8.722, 2.546, 0.463], [3.522, 3.89, 6.655], [8.409, 2.337, 4.105], [7.458, 7.921, 0.697], [4.395, 8.099, 10.489], [2.809, 10.364, 2.046], [4.158, 1.631, 4.241], [3.495, 0.874, 9.231], [0.18, 5.544, 6.782], [5.837, 1.832, 1.51], [1.369, 2.485, 0.563], [0.529, 0.523, 3.926]]}}, "structure_relaxed_by_dft": {"cubic_cell_side_angstrom": 10.625, "positions_angstrom": {"Al": [[6.888, 0.315, 9.692], [5.079, 6.906, 3.954], [0.061, 0.316, 9.375], [2.012, 6.726, 4.891], [5.181, 9.269, 5.901], [7.292, 7.892, 8.436], [9.689, 10.313, 1.455]], "In": [[9.418, 7.927, 4.28], [10.336, 8.055, 9.156], [9.634, 5.537, 10.553], [8.675, 10.354, 6.623], [1.867, 7.015, 2.03], [2.209, 5.648, 9.613], [1.131, 1.948, 6.908], [6.785, 9.873, 3.179], [8.648, 2.781, 7.875]], "O": [[4.155, 2.294, 7.923], [6.664, 3.445, 7.735], [0.258, 5.977, 8.679], [2.862, 1.055, 0.61], [7.938, 1.687, 5.999], [5.476, 3.937, 0.31], [2.549, 2.824, 5.047], [5.723, 8.41, 1.516], [4.393, 2.859, 2.559], [3.525, 6.311, 0.652], [4.725, 0.295, 2.531], [5.022, 3.024, 5.51], [9.359, 0.833, 3.009], [8.55, 7.165, 9.765], [8.207, 1.55, 9.453], [5.47, 5.597, 2.737], [7.481, 0.701, 0.967], [3.582, 8.541, 6.201], [5.376, 1.202, 10.22], [5.087, 0.378, 5.607], [5.588, 6.168, 5.556], [9.286, 6.709, 6.018], [0.707, 6.745, 0.322], [3.315, 7.043, 3.714], [1.327, 2.113, 2.581], [5.551, 8.601, 4.31], [0.26, 9.977, 5.546], [5.907, 8.332, 7.263], [2.605, 0.22, 4.016], [1.47, 1.564, 9.263], [10.041, 1.053, 7.795], [10.401, 3.706, 0.46], [8.225, 6.115, 1.405], [5.979, 6.828, 9.899], [1.587, 3.943, 7.454], [7.13, 6.097, 7.821], [8.168, 4.158, 9.813], [6.635, 1.391, 3.525], [2.583, 0.473, 7.081], [0.01, 2.164, 5.04], [3.256, 7.274, 8.809], [9.257, 4.256, 6.665], [6.705, 0.288, 7.862], [0.749, 7.53, 3.714], [2.684, 3.862, 0.003], [7.46, 3.205, 1.897], [0.989, 9.536, 8.567], [8.535, 8.987, 2.08], [3.119, 5.773, 6.077], [9.563, 3.839, 3.25], [0.925, 5.244, 4.949], [1.202, 7.41, 6.396], [8.775, 8.697, 7.772], [4.092, 9.65, 9.267], [10.314, 1.218, 0.472], [8.18, 9.526, 4.79], [2.871, 8.672, 1.088], [4.461, 5.004, 8.16], [7.703, 6.644, 4.017], [7.318, 4.045, 4.608], [9.87, 9.675, 10.402], [2.145, 4.819, 2.525], [0.74, 10.008, 2.246], [6.968, 9.174, 9.795]], "Sn": [[0.942, 3.692, 3.758], [4.005, 4.607, 1.576], [6.241, 4.796, 9.243], [5.914, 1.793, 6.864], [7.579, 5.617, 5.917], [7.46, 5.037, 2.845], [1.797, 9.293, 6.76], [4.45, 6.854, 7.194], [8.711, 2.527, 0.478], [3.511, 3.89, 6.635], [8.393, 2.332, 4.107], [7.465, 7.896, 0.698], [4.395, 8.067, 10.474], [2.825, 10.326, 2.056], [4.164, 1.64, 4.234], [3.491, 0.871, 9.208], [0.156, 5.552, 6.753], [5.814, 1.842, 1.494], [1.377, 2.468, 0.565], [0.54, 0.525, 3.921]]}}, "run_times": ["r²SCAN response to a field in our DFT code, 4 runs (97 to 100 atoms): 26 to 28 s each on one H100."]}